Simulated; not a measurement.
{"formula": "Bi2Ga4O9", "space_group": "Pbam", "property": "the thermal expansion, the Grüneisen parameter, and the volume and bulk modulus when warm", "method": {"name": "quasi-harmonic phonons, starting from the crystal as relaxed in r²SCAN", "program": "The DFT code; the learned potential PET-OMAD; the learned potential PET-MAD; the learned potential PET-OMat", "settings": {"functional": "PBEsol", "axes": false}, "run_in": "PBEsol", "in_general": "Phonons at a few wavevectors are calculated with the crystal pulled and pushed, after relaxing it in the chosen functional. Grüneisen's relation gives the expansion, at the volume of 0 K. Further anharmonicity and magnetic disorder are left out. For 50 simple crystals at 300 K, PBEsol and r²SCAN were typically 5–10% off measurement, and one time in ten a quarter off (Adachi, 2009; Corruccini and Gniewek, 1961; others). The DFT code gives the forces and stresses. Our own scripts take the compliance and the phonons by finite differences, and sum over the modes. Learned potentials, on structures that they relaxed, usually guide the choice of wavevectors and swelling."}, "structure": {"cell": {"a": 7.965, "b": 8.311, "c": 5.906}, "sites": [["Bi", "4g", 0.1748, 0.3297, 0], ["Ga", "4e", 0, 0, 0.2582], ["Ga", "4h", 0.1493, 0.6632, 0.5], ["O", "2d", 0, 0.5, 0.5], ["O", "4g", 0.1473, 0.0685, 0], ["O", "4h", 0.1321, 0.0926, 0.5], ["O", "8i", 0.1301, 0.7929, 0.2433]], "relaxed_in": "r²SCAN", "starting_structure": "a measured one from the Crystallography Open Database"}, "values": {"mean_linear_thermal_expansion_at_300_K_by_PBEsol_in_10⁻⁶/K": null, "mean_linear_thermal_expansion_from_300_to_1000_K_by_PBEsol_in_10⁻⁶/K": null, "mean_Grüneisen_parameter_at_300_K_by_PBEsol": null, "thermal_pressure_coefficient_at_300_K_by_PBEsol_in_MPa/K": null, "Reuss_bulk_modulus_at_300_K_by_PBEsol_in_GPa": null, "heat_capacity_at_constant_pressure_at_300_K_by_PBEsol_in_J/(K·mol_of_atoms)": null, "volume_at_300_K_with_vibrations_by_PBEsol_in_Å³_per_atom": null, "mean_linear_thermal_expansion_at_300_K_in_the_full_quasi-harmonic_approximation_by_PBEsol_in_10⁻⁶/K": null, "share_of_the_positive_part_of_the_expansion_at_300_K_that_modes_with_a_negative_Grüneisen_parameter_cancel_by_PBEsol_in_%": null}, "notes_on_the_results": {"notes": ["Thermal expansion, quasi-harmonic to first order, in the DFT code with PBEsol, after relaxing the crystal again in that method, to 13.02 Å³ per atom. There is no quasi-harmonic expansion, since the crystal is unstable near the volume that zero-point motion gives it, with an imaginary mode of 65i cm⁻¹ at q = (0, 1/2, 1/2), which has 82% of its kinetic energy on O. Here q is in the reciprocal axes of the conventional cell."]}, "run_times": {"this_calculation": ["PBEsol single point, 41 runs: from 7 s (30 atoms, 24 k-points) to 43 s (30 atoms, 72 k-points) on 4 vCPUs, summing to 14 min.", "PBEsol single point, 26 runs: from 8 s (30 atoms, 120 k-points) to 48 s (60 atoms, 24 k-points) on 16 vCPUs, summing to 12 min.", "PBEsol relaxation (30 atoms, 24 k-points, 5 steps): 15 s on 4 vCPUs (AMD EPYC).", "The learned potential PET-OMAD, relaxation, and quasi-harmonic phonons in supercells (30-atom unit cell): 3.6 min on 4 vCPUs (AMD EPYC).", "The learned potential PET-MAD, relaxation, and quasi-harmonic phonons in supercells (30-atom unit cell): 5.4 min on 4 vCPUs (AMD EPYC).", "The learned potential PET-OMat, relaxation, and quasi-harmonic phonons in supercells (30-atom unit cell): 3.5 min on 4 vCPUs (AMD EPYC).", "The learned potential PET-MAD, search for soft phonons and shears in small supercells, with nothing relaxed (30-atom unit cell, 8 irreducible q-points): 90 s on 4 vCPUs (AMD EPYC).", "The learned potential PET-OMat, search for soft phonons and shears in small supercells, with nothing relaxed (30-atom unit cell, 8 irreducible q-points): 68 s on 4 vCPUs (AMD EPYC).", "Together these used 5.3 vCPU-hours."]}}